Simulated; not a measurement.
{"formula": "PrBO3", "space_group": "Pnma", "property": "dielectric response", "method": {"name": "r²SCAN perturbation theory, at 0 K", "program": "our DFT code", "known_error": "In our tests against measurements, in r²SCAN, electronic permittivities of main-group and closed-shell compounds were typically 4% too high (65 crystals), and static ones under 20 were 4% off (85, mostly measured at room temperature); in oxides with 4f in the core, three electronic ones were within 7% and four static ones under 30 were 1 to 22% off."}, "notes": ["The indices and the reflectance, at normal incidence, hold well below the gap and above the vibrations, and the polarisability is by Clausius and Mossotti's relation. A single permittivity is a mean over directions, and the single index and the reflectance follow from the mean electronic permittivity. The principal indices are listed lowest first, and the birefringence is their spread.", "Tensors have x along a and y in the plane of a and b, and a Born tensor is that of the atom at its site's listed position, with a row for each direction of the field. An element's sites are numbered in the structure's order.", "The listed frequencies are harmonic, at Γ and transverse, with each degenerate set given once. Stability away from Γ wasn't calculated.", "The remaining notes are on the crystal's structure and ground state.", "Pr is calculated as trivalent, with its 4f electrons held in the core, so their moment and levels are left out. Its PAW file is pslibrary's, regenerated with an added f projector that was set by agreement with VASP.", "Pr's filled 4f level can really lie above the anions' bands, and narrow the gap greatly.", "The gap in r²SCAN is usually too narrow, unless a real 4f level lies inside it."], "caution": "The crystal's structure or ground state is in some doubt; see the notes after the results.", "structure": {"cell": {"a": 5.799, "b": 5.074, "c": 8.178}, "sites": [["Pr", "4c", 0.2428, 0.25, 0.0846], ["B", "4c", 0.0837, 0.25, 0.7384], ["O", "4c", 0.0992, 0.25, 0.5717], ["O", "8d", 0.0878, 0.0167, 0.8234]], "relaxed_in": "r²SCAN", "starting_structure": "a calculated one from the Materials Project"}, "values": {"static_permittivity": 13.0, "electronic_permittivity": 3.56, "ionic_permittivity": 9.47, "refractive_index": 1.89, "principal_refractive_indices": [1.822, 1.913, 1.92], "birefringence": 0.098, "reflectance_below_the_gap": 0.094, "electronic_polarisability_Å3_per_formula_unit": 6.61, "static_permittivity_tensor": [[11.2, 0, 0], [0, 14.6, 0], [0, 0, 13.3]], "electronic_permittivity_tensor": [[3.32, 0, 0], [0, 3.69, 0], [0, 0, 3.66]], "born_charges_e": [{"site": "Pr", "mean": 4.07, "tensor": [[4.01, 0, 0.16], [0, 4.1, 0], [-0.11, 0, 4.1]]}, {"site": "B", "mean": 1.98, "tensor": [[0.69, 0, 0.03], [0, 2.62, 0], [-0.03, 0, 2.62]]}, {"site": "O1", "mean": -1.97, "tensor": [[-1.59, 0, -0.3], [0, -1.89, 0], [-0.37, 0, -2.43]]}, {"site": "O2", "mean": -2.04, "tensor": [[-1.56, -0.22, 0.12], [-0.32, -2.42, 0.14], [0.2, 0.19, -2.14]]}], "infrared_active_frequencies_cm-1": [115, 121, 177, 186, 195, 220, 230, 250, 269, 352, 358, 591, 610, 636, 702, 782, 953, 955, 1283, 1299, 1305], "permittivity_that_each_adds": [0.17, 0.84, 1.18, 1.94, 0.78, 1.29, 1.8, 0.01, 0.87, 0.0, 0.01, 0.02, 0.03, 0.0, 0.14, 0.0, 0.01, 0.0, 0.2, 0.19, 0.0], "other_optical_frequencies_cm-1": [107, 108, 110, 123, 125, 145, 156, 173, 189, 194, 195, 210, 226, 238, 238, 261, 278, 292, 295, 325, 337, 340, 578, 589, 597, 607, 633, 703, 779, 945, 957, 1252, 1267, 1289, 1295, 1393], "highest_polar_longitudinal_frequency_cm-1": 1403}, "ground_state": {"method": "r²SCAN", "program": "our DFT code", "energy_above_hull_meV_per_atom": 0, "magnetic_order_without_4f_moments": "none"}, "notes_on_the_results": {"notes": ["Of the 9.47 that the ions add to the mean permittivity, 1.94 comes from the vibration at 186 cm⁻¹ (kinetic energy 70% O and 22% Pr), 1.80 from that at 230 cm⁻¹ (82% O and 14% Pr) and 1.29 from that at 220 cm⁻¹ (51% Pr, 38% O and 10% B). The lowest vibration that adds 0.1 or more is at 115 cm⁻¹ (90% Pr), and adds 0.17. The polar vibrations' mean frequency, weighted by what each adds and taken over inverse squares, is 192 cm⁻¹.", "The lowest optical vibration's kinetic energy is 99% Pr, and the highest one's 72% B and 28% O.", "The structure's symmetry forbids piezoelectricity.", "The remaining notes are on the crystal's structure and ground state.", "Only estimates put some other structures of this formula higher, so one may still be lower. They rest on stored DFT results in VASP's r²SCAN, shifted by a fit to the scale of our DFT code's r²SCAN. Only the shift depends on structures that a learned potential relaxed."]}, "run_times": {"this_property": ["Our DFT code, r²SCAN DFPT Γ-point phonons, permittivity and Born charges with their ground state (20 atoms, 36 k-points, 144-point k-mesh for the field's response in a reduced basis): 3.3 min on 16 vCPUs (AMD EPYC)."]}}